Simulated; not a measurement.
{"formula": "KNiRhS3", "space_group": "P2_1/m", "property": "magnetic ground state among collinear orders", "method": {"name": "r²SCAN", "program": "dft", "known_error": "On insulators without a U in our tests, it told rightly whether a magnet has a net moment or is an antiferromagnet in 124 of 135, missed measured ordered moments by 0.4 μB on average, and gave an order to 9 of 22 that really have none. Its competing phases and elements may have used any of our builds. Put on one zero, their energies agreed within 0.13 meV per atom in nine of ten, but about one magnetic run in fifty ended in another state."}, "notes": ["The moments are spins alone, and a site's is that within a sphere whose radius is about 0.4 of its atom's shortest bond.", "A label such as S1 counts that element's sites, in the structure's order.", "r²SCAN's large moments can open a gap in a chalcogenide or pnictide of Fe, Co or Ni that is really a metal, as FeSe is, though a real gap may also be over twice as wide."], "caution": "Some of these results are doubtful; see the notes after them.", "structure": {"cell": {"a": 8.044, "b": 3.63, "c": 9.027, "beta": 113.77}, "sites": [["K", "2e", 0.2335, 0.25, 0.2577], ["Ni", "2e", 0.0901, 0.25, 0.6159], ["Rh", "2e", 0.6777, 0.25, 0.1531], ["S", "2e", 0.1276, 0.25, 0.8686], ["S", "2e", 0.5237, 0.25, 0.8667], ["S", "2e", 0.7885, 0.25, 0.4511]], "relaxed_in": "r²SCAN", "starting_structure": "a calculated one from the Alexandria database"}, "values": {"magnetic_order": "antiferromagnetic", "kind_of_order_is_decided_in_this_method": true, "net_moment_μB_per_formula_unit": 0.0, "site_moments_μB": {"Ni": [1.03, -1.03], "Rh": [0.12, -0.12], "S1": [0.06, -0.06], "S3": [0.1, -0.1]}, "list_of_orders": [{"order": "spins opposed in all of the Ni–Ni pairs at 2.71 Å, all at 7.62 Å and none at 7.85 Å", "energy_meV_per_magnetic_atom": -150}, {"order": "the ground state's order (spins opposed in all of the Ni–Ni pairs at 2.71 Å, all at 7.62 Å and all at 7.85 Å)", "energy_meV_per_magnetic_atom": -150}, {"order": "spins opposed in all of the Ni–Ni pairs at 2.71 Å, none at 7.62 Å and none at 7.85 Å", "energy_meV_per_magnetic_atom": -148}, {"order": "spins opposed in half of the Ni–Ni pairs at 2.71 Å, half at 7.62 Å and half at 7.85 Å", "energy_meV_per_magnetic_atom": -82}, {"order": "parallel spins", "energy_meV_per_magnetic_atom": 0}]}, "ground_state": {"method": "r²SCAN", "program": "dft", "energy_above_hull_meV_per_atom": 49}, "notes_on_the_results": {"notes": ["By their coarse meshes of k-points, the list's energies can be several meV off.", "Spins are opposed in all of the Ni–Ni pairs at 2.71 Å and in none at 3.63 Å. The spins form alternating (001) layers, 1.9 to 6.3 Å apart.", "This is the lowest state found from 19 collinear starts. The list's distances and energies, per Ni, are from rougher runs with fewer k-points, on one structure close to the final one. With the two compared states relaxed and with the full k-points, this state lies 61 meV per Ni below parallel spins. The order that is lowest in the list has no final run to set against this one, so the pattern of the opposed spins is in doubt. The list leaves out further states, from −2.3 up."]}}